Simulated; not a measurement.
{"material": "amorphous SiO₂/largely crystalline HfO₂ with an oxide layer of 50% Nb and 50% Ti", "family": "dipole layers between amorphous silica and largely crystalline hafnia", "design": {"dopant": "Nb", "codopant": "Ti", "share": 50}, "added_cations_1e14_per_cm2": {"Nb": 3.63, "Ti": 3.63}, "method": "Learned potentials made this structure. NEP89 quenched the two films, and PET-MAD relaxed them, and then, with every mass set to 25 u, melted the middle of the stack at 5000 K, held it at 3200 K for 4.5 ps, cooled it to 1400 K in 9 ps and then to 100 K, and relaxed it. r²SCAN at 500 eV (PAW, Γ point, dipole correction) then relaxed it for up to 12 steps, towards 0.12 eV/Å. Atoms tagged 0 stayed where the potentials put them, and those tagged 2 moved as one body. The undoped stacks' and crystalline oxides' values were calculated beforehand in the DFT code, with the same PAW files. A threshold shift is the vacuum step of a blank, which is the same stack with a layer of HfO₂, less this stack's.", "check_against_measurements": "This method missed its check: for six elements, differences between mean shifts were 0.32 V off, where 0.25 was allowed and predicting no change gives 0.44. That supports a large change's direction, and not its size. The other quantities are unchecked. No measured shift was compared for Nb. Measured with Ti alone, in other stacks: about +0.25 V for 1 nm of its oxide (Maeng et al., Applied Physics Letters 96, 082905, 2010).", "limits": "There is no silicon channel, gate metal or fixed charge, and the layer was put at the interface by hand. The potentials have no explicit long-range electrostatics. PET-MAD's energies favour large dipoles more than r²SCAN's do, so it probably exaggerates differences between layers. The slab's free faces can set its gap. The melt's height is fixed by an assumed volume for each oxide, which the added thickness mostly repeats.", "note": "This is one small glass. Its step scatters from glass to glass by 0.6 to 1.2 V, depending on the layer, so only the mean of many is a prediction. A state's shares are as the DFT code divides it among the atoms, and another division would give other shares.", "zero_of_the_shifts": "The blank only adds HfO₂ to HfO₂, which should shift nothing, yet its vacuum step lies 0.26 ± 0.05 V from that of the stack with no layer, for an unknown cause. So the zero of these shifts is unsure by about that much, and those from the blank were mostly more negative than the measured ones. This layer's mean shift is negative from the blank and positive from the stack with no layer, so the calculation doesn't show which way it moves a threshold.", "threshold_shift_of_all_cells_V": {"mean": -0.101, "standard_error": 0.06, "cells": 127, "mean_from_the_stack_with_no_layer": 0.162}, "r2SCAN": {"vacuum_step_hafnia_less_silica_eV": -1.74, "slab_gap_eV": 3.231, "highest_filled_state_shares": {"O": 0.94, "Si": 0.01, "Hf": 0.04, "Ti": 0.0, "Nb": 0.0}, "lowest_empty_state_shares": {"O": 0.19, "Si": 0.0, "Hf": 0.03, "Ti": 0.74, "Nb": 0.04}, "threshold_shift_V": 0.401, "largest_force_left_eV_per_angstrom": 0.106, "dopants": {"Nb": {"effective_coordination_number": 5.07, "oxygen_bond_angstrom": 1.941, "share_of_its_oxygens_on_Si": 0.25, "share_of_its_oxygens_on_Hf": 0.5}, "Ti": {"effective_coordination_number": 4.46, "oxygen_bond_angstrom": 1.874, "share_of_its_oxygens_on_Si": 0.22, "share_of_its_oxygens_on_Hf": 0.56}}, "Si_O_Si_bridges": 42, "oxygens_on_one_Si": 12, "O_O_bonds": 0}, "structure_from_the_learned_potentials": {"cell_angstrom": [10.5, 10.5, 30.0], "elements": "O Si O O O O Si O O O Si O O O Si O O Si O Si O Si O O O Si O Si Si O Si Si O O O O Si O O O O O Si O O O O O Si Si Si Si O O O O O O O O Si O O Si Si Si O O Si O Si O Hf O O O Hf Hf Hf O O O Hf Hf O O O Hf Hf O O Hf O O O O Hf O O Hf Hf Hf O O O O O O Hf O Hf O O O O O Hf O Hf Hf O Hf O Hf O O O O O O Hf O Hf O O O O O Hf Hf O O O O O O O O Ti O O O Nb O O O O Ti O O O Ti Nb O Nb O O Nb O Ti", "tags": "10101111011001011011101010001011110111000010000100101010010000010110110022222221112212211212111112211222112221112121212121212121221122121211121111111111111111111111111111", "positions_angstrom": [[8.481, 7.916, 16.378], [9.276, 6.598, 9.098], [10.228, 10.016, 12.408], [2.996, 5.014, 5.381], [6.036, 1.728, 11.253], [8.891, 7.669, 13.779], [0.871, 8.923, 12.115], [9.886, 1.872, 13.4], [1.563, 6.036, 7.112], [8.504, 6.094, 10.424], [9.929, 1.037, 11.968], [9.256, 2.443, 7.666], [2.486, 1.594, 9.106], [5.344, 0.951, 13.794], [8.118, 1.306, 7.555], [8.466, 0.927, 11.33], [3.139, 5.0, 16.305], [5.619, 5.34, 8.652], [4.476, 10.008, 11.682], [3.333, 9.285, 10.74], [0.302, 2.132, 16.898], [3.418, 9.474, 7.635], [2.711, 3.396, 13.935], [8.483, 7.932, 8.58], [3.555, 1.793, 12.063], [4.455, 5.193, 6.084], [5.246, 6.572, 5.722], [1.819, 4.564, 6.448], [7.95, 6.739, 17.358], [4.248, 5.209, 7.742], [4.94, 0.98, 12.227], [1.447, 2.58, 9.985], [0.223, 7.432, 11.997], [1.735, 9.609, 10.933], [0.328, 7.123, 9.044], [5.286, 6.72, 12.682], [8.353, 8.66, 14.942], [2.105, 3.589, 11.107], [0.644, 3.569, 8.953], [4.739, 2.2, 7.798], [10.146, 8.079, 6.67], [4.772, 8.794, 7.059], [9.936, 6.578, 13.155], [6.522, 4.073, 8.133], [7.016, 1.912, 6.521], [3.622, 9.763, 9.238], [6.17, 6.789, 8.18], [8.202, 3.376, 10.612], [5.922, 2.996, 7.042], [5.887, 7.631, 6.807], [7.466, 1.877, 10.504], [8.675, 8.676, 7.154], [9.444, 5.154, 12.525], [8.685, 10.321, 7.203], [0.429, 1.662, 10.864], [0.257, 4.085, 6.345], [2.465, 3.141, 6.97], [4.386, 4.293, 12.295], [2.119, 8.528, 7.488], [7.323, 1.287, 8.969], [10.026, 3.853, 7.799], [3.101, 0.407, 6.902], [5.366, 3.873, 5.782], [5.477, 5.368, 11.845], [0.922, 7.451, 7.551], [8.304, 4.812, 11.413], [2.192, 7.655, 16.324], [9.201, 5.213, 8.199], [3.124, 3.312, 12.348], [5.394, 5.409, 10.222], [3.167, 1.871, 7.65], [7.318, 8.254, 6.316], [9.726, 2.393, 23.089], [8.371, 9.397, 24.55], [3.12, 5.893, 24.56], [8.37, 5.892, 24.551], [9.738, 5.892, 23.083], [7.069, 4.14, 24.189], [9.738, 9.394, 23.081], [1.694, 9.556, 20.498], [4.233, 0.696, 18.969], [4.126, 7.6, 19.033], [1.824, 7.643, 24.19], [7.076, 7.644, 24.181], [1.266, 0.793, 15.049], [8.312, 0.657, 22.599], [5.921, 2.395, 24.618], [8.125, 4.227, 20.435], [2.751, 7.699, 20.494], [3.062, 4.135, 22.608], [2.821, 6.295, 13.987], [1.816, 0.645, 24.197], [6.966, 5.888, 20.631], [4.176, 9.423, 20.95], [4.343, 4.13, 19.08], [6.41, 6.859, 17.822], [0.272, 2.497, 19.216], [0.668, 2.393, 24.619], [5.591, 4.141, 22.805], [5.438, 5.87, 19.285], [2.886, 4.132, 20.494], [4.486, 5.893, 23.087], [0.342, 4.141, 22.806], [5.93, 5.898, 24.609], [7.049, 2.521, 20.662], [1.501, 4.146, 18.924], [3.075, 7.645, 22.605], [5.59, 0.647, 22.805], [4.474, 2.394, 23.096], [9.544, 5.894, 20.924], [2.943, 0.719, 20.504], [0.507, 5.781, 17.228], [5.932, 9.392, 24.611], [6.79, 8.368, 20.078], [5.601, 7.645, 22.793], [6.257, 2.092, 17.361], [7.069, 0.646, 24.188], [4.253, 2.381, 20.972], [4.486, 9.395, 23.089], [8.272, 0.722, 20.516], [3.112, 2.396, 24.578], [0.405, 9.623, 18.936], [8.313, 4.134, 22.601], [5.592, 2.315, 19.26], [0.679, 5.897, 24.613], [9.57, 0.717, 18.977], [3.12, 9.396, 24.561], [1.7, 2.415, 20.723], [0.342, 0.648, 22.806], [3.061, 0.657, 22.61], [2.132, 9.359, 15.318], [4.186, 5.91, 20.984], [1.818, 4.14, 24.196], [8.363, 2.395, 24.568], [9.287, 9.278, 20.765], [0.353, 7.644, 22.796], [8.887, 6.932, 18.737], [8.326, 7.645, 22.596], [5.348, 9.392, 18.99], [5.327, 10.065, 15.297], [9.534, 2.422, 20.92], [0.678, 9.39, 24.612], [8.43, 2.533, 15.726], [1.711, 5.873, 20.59], [6.804, 4.166, 18.676], [9.524, 4.156, 18.978], [3.421, 0.029, 16.226], [0.97, 7.642, 19.125], [3.712, 7.527, 13.114], [9.208, 10.107, 15.177], [3.241, 2.49, 16.662], [6.941, 4.851, 12.25], [7.114, 3.584, 16.609], [8.083, 5.285, 16.637], [1.83, 8.816, 13.415], [6.895, 9.131, 14.567], [5.677, 3.937, 15.477], [3.81, 3.625, 15.409], [0.955, 9.765, 17.043], [6.632, 0.395, 19.55], [5.823, 9.611, 17.143], [8.218, 7.525, 20.561], [0.318, 5.773, 19.113], [4.063, 8.734, 14.542], [1.695, 6.056, 15.696], [0.272, 6.105, 14.452], [1.65, 0.92, 18.764], [9.896, 1.346, 15.23], [3.359, 7.76, 11.28], [2.002, 1.192, 16.881]]}, "structure_after_r2SCAN": {"cell_angstrom": [10.5, 10.5, 30.0], "elements": "O Si O O O O Si O O O Si O O O Si O O Si O Si O Si O O O Si O Si Si O Si Si O O O O Si O O O O O Si O O O O O Si Si Si Si O O O O O O O O Si O O Si Si Si O O Si O Si O Hf O O O Hf Hf Hf O O O Hf Hf O O O Hf Hf O O Hf O O O O Hf O O Hf Hf Hf O O O O O O Hf O Hf O O O O O Hf O Hf Hf O Hf O Hf O O O O O O Hf O Hf O O O O O Hf Hf O O O O O O O O Ti O O O Nb O O O O Ti O O O Ti Nb O Nb O O Nb O Ti", "tags": "10101111011001011011101010001011110111000010000100101010010000010110110022222221112212211212111112211222112221112121212121212121221122121211121111111111111111111111111111", "positions_angstrom": [[8.587, 7.648, 16.121], [9.276, 6.598, 9.098], [10.212, 9.767, 12.169], [2.996, 5.014, 5.381], [6.05, 1.665, 11.247], [8.983, 7.41, 13.556], [0.916, 8.713, 12.001], [10.146, 1.603, 13.3], [1.563, 6.036, 7.112], [8.509, 6.054, 10.421], [9.983, 0.835, 11.852], [9.256, 2.443, 7.666], [2.486, 1.594, 9.106], [5.327, 0.886, 13.77], [8.118, 1.306, 7.555], [8.464, 0.858, 11.352], [3.519, 4.744, 16.074], [5.619, 5.34, 8.652], [4.527, 9.904, 11.672], [3.407, 9.191, 10.699], [0.569, 1.8, 16.744], [3.418, 9.474, 7.635], [2.71, 3.285, 13.896], [8.483, 7.932, 8.58], [3.544, 1.674, 12.014], [4.455, 5.193, 6.084], [5.246, 6.572, 5.722], [1.819, 4.564, 6.448], [8.169, 6.408, 17.069], [4.248, 5.209, 7.742], [4.949, 0.899, 12.191], [1.421, 2.536, 9.958], [0.364, 7.19, 11.845], [1.811, 9.446, 10.884], [0.328, 7.123, 9.044], [5.415, 6.545, 12.641], [8.491, 8.433, 14.707], [2.08, 3.511, 11.112], [0.644, 3.569, 8.953], [4.739, 2.2, 7.798], [10.146, 8.079, 6.67], [4.772, 8.794, 7.059], [10.082, 6.342, 13.008], [6.522, 4.073, 8.133], [7.016, 1.912, 6.521], [3.622, 9.763, 9.238], [6.17, 6.789, 8.18], [8.247, 3.287, 10.511], [5.922, 2.996, 7.042], [5.887, 7.631, 6.807], [7.486, 1.813, 10.505], [8.675, 8.676, 7.154], [9.576, 4.921, 12.385], [8.685, 10.321, 7.203], [0.414, 1.529, 10.734], [0.257, 4.085, 6.345], [2.465, 3.141, 6.97], [4.462, 4.099, 12.285], [2.119, 8.528, 7.488], [7.323, 1.287, 8.969], [10.026, 3.853, 7.799], [3.101, 0.407, 6.902], [5.366, 3.873, 5.782], [5.558, 5.177, 11.826], [0.922, 7.451, 7.551], [8.37, 4.698, 11.33], [2.416, 7.249, 16.129], [9.201, 5.213, 8.199], [3.124, 3.196, 12.312], [5.407, 5.314, 10.221], [3.167, 1.871, 7.65], [7.318, 8.254, 6.316], [10.0, 1.995, 22.8], [8.645, 8.999, 24.261], [3.395, 5.495, 24.271], [8.645, 5.494, 24.262], [10.013, 5.494, 22.794], [7.344, 3.742, 23.9], [10.013, 8.996, 22.792], [1.958, 9.148, 20.251], [4.486, 0.31, 18.692], [4.372, 7.204, 18.758], [2.098, 7.244, 23.901], [7.35, 7.245, 23.892], [1.56, 0.508, 14.892], [8.587, 0.259, 22.311], [6.195, 1.997, 24.329], [8.393, 3.833, 20.151], [3.001, 7.294, 20.214], [3.337, 3.737, 22.32], [2.931, 6.064, 13.706], [2.09, 0.247, 23.908], [7.239, 5.5, 20.345], [4.451, 9.03, 20.662], [4.617, 3.737, 18.799], [6.632, 6.48, 17.551], [0.529, 2.1, 18.966], [0.943, 1.995, 24.33], [5.866, 3.742, 22.516], [5.693, 5.486, 19.011], [3.161, 3.728, 20.214], [4.761, 5.495, 22.798], [0.617, 3.742, 22.518], [6.205, 5.5, 24.32], [7.314, 2.129, 20.352], [1.773, 3.732, 18.663], [3.349, 7.247, 22.316], [5.865, 0.249, 22.516], [4.748, 1.996, 22.807], [9.812, 5.502, 20.628], [3.205, 0.316, 20.23], [0.791, 5.342, 16.962], [6.206, 8.994, 24.322], [7.061, 7.98, 19.786], [5.876, 7.247, 22.504], [6.445, 1.752, 17.042], [7.344, 0.248, 23.899], [4.526, 1.985, 20.685], [4.76, 8.997, 22.8], [8.51, 0.337, 20.235], [3.386, 1.998, 24.289], [0.618, 9.219, 18.727], [8.588, 3.736, 22.312], [5.841, 1.91, 18.963], [0.954, 5.498, 24.325], [9.808, 0.338, 18.718], [3.394, 8.998, 24.272], [1.969, 2.013, 20.468], [0.617, 0.249, 22.517], [3.336, 0.259, 22.321], [2.28, 9.01, 15.208], [4.456, 5.514, 20.701], [2.092, 3.742, 23.907], [8.637, 1.997, 24.28], [9.562, 8.878, 20.467], [0.627, 7.246, 22.508], [9.139, 6.571, 18.433], [8.6, 7.247, 22.307], [5.6, 8.992, 18.728], [5.488, 9.839, 15.124], [9.784, 2.033, 20.651], [0.953, 8.992, 24.323], [8.701, 2.177, 15.576], [1.981, 5.466, 20.316], [7.082, 3.795, 18.387], [9.785, 3.756, 18.698], [3.605, -0.357, 16.159], [1.235, 7.241, 18.858], [3.838, 7.362, 12.93], [9.453, 9.796, 14.948], [3.54, 2.189, 16.451], [7.026, 4.666, 12.203], [7.361, 3.266, 16.362], [8.332, 4.965, 16.337], [1.865, 8.604, 13.307], [7.076, 9.029, 14.3], [5.954, 3.653, 15.21], [4.089, 3.335, 15.192], [1.054, 9.387, 16.812], [6.883, 0.009, 19.252], [6.066, 9.245, 16.885], [8.485, 7.118, 20.264], [0.597, 5.366, 18.825], [4.214, 8.514, 14.359], [1.961, 5.677, 15.415], [0.428, 5.909, 14.304], [1.9, 0.495, 18.529], [10.17, 1.016, 15.096], [3.531, 7.635, 11.109], [2.303, 0.902, 16.682]]}, "run_times": ["melt and quench of 2 cells with the learned potential PET-MAD, 64 runs (170 atoms): 3,146 to 6,176 s each on 4 vCPUs (AMD EPYC, Intel Xeon).", "r²SCAN relaxation, 128 runs (170 atoms): 121 to 944 s each on 16 vCPUs (AMD EPYC, Intel Xeon).", "HSE06 single point, 4 runs (170 atoms): 525 to 1,645 s each on 16 vCPUs (AMD EPYC, Intel Xeon)."]}